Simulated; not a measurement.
{"formula": "GeSi", "space_group": "F-43m", "property": "point defect", "of": {"defect": "Si vacancy"}, "method": {"name": "HSE06 supercell at one k-point, with the atoms held where r²SCAN left them after a search in PBEsol, and corrected for its size", "program": "VASP 6.6.1, with our DFT code for the band gap and the permittivities, and pydefect 0.10.1 for the correction", "known_error": "This sort of defect wasn't checked systematically, but donors' levels deeper than 0.1 eV were 0.3 eV from measured ones on average, and anion vacancies' 0.5 eV."}, "caution": "Some of these results are doubtful; see the notes after them.", "structure": {"cell": {"a": 5.545}, "sites": [["Ge", "4a", 0, 0, 0], ["Si", "4c", 0.25, 0.25, 0.25]], "relaxed_in": "r²SCAN", "starting_structure": "a calculated one from the Materials Project"}, "values": {"host_band_gap_eV": 1.1}, "ground_state": {"method": "r²SCAN", "program": "our DFT code", "energy_above_hull_meV_per_atom": 13, "magnetic_order": "none"}, "notes_on_the_results": {"notes": ["Charges from +2 to −4 were calculated, in a supercell of 54 atoms whose images lie 11.8 Å apart. There, at one mean-value k-point, away from Γ, VASP relaxed 30 defect structures with PBEsol, and then, with r²SCAN, the best at each charge that the defect held. A relaxation stops, often at its first step in the second functional, once it is predicted to gain under 4 meV more in the first or 8 meV in the second, and that gain is counted. One that runs out of steps may have up to 50 meV left. The size correction (after Kumagai and Oba) uses a static permittivity of 13.0.", "VASP then ran HSE06 on five of the defect's structures and on the perfect cell, with the atoms held. Those are the states that were stable in r²SCAN or might become so, and the hybrid hasn't tested any other charge. The valence-band top is the perfect cell's highest level, moved by r²SCAN's step from its k-point to the true top, and the gap of 1.1 eV is HSE06's by our DFT code.", "A carrier that is widely spread in r²SCAN isn't shown to be localised in the hybrid. In so small a cell its exchange with itself and the size correction then make its level too deep, so that isn't settled. In our tests such acceptors came out 0.15 to 0.35 eV deeper than measured.", "As the Fermi level rises through the gap, the defect's charge goes from 0 to −1, then −2. (0/−1) isn't settled, and came out 0.62 eV above the valence-band top and 0.48 eV below the conduction-band bottom. (−1/−2) isn't settled, and came out 0.85 eV above the valence-band top and 0.24 eV below the conduction-band bottom. No positive state was found to be stable in the gap.", "Counting from the valence-band top, the study from r²SCAN's energies, in the same gap, has (0/−1) at 0.33 eV; (−1/−2) at 0.60 eV. Not all of that study's levels are settled.", "At a charge of −2, its 4 nearest Ge (at first 2.40 Å away) move by 0.1 to 0.6 Å inwards. At a charge of −1, with one unpaired electron and 58% of the atoms' spin on four Ge, its 4 nearest Ge (at first 2.40 Å away) move by up to 0.5 Å inwards. At a charge of 0, its 4 nearest Ge (at first 2.40 Å away) move by up to 0.2 Å outwards and 0.4 Å inwards.", "At a charge of −2 or above, the vacancy's holes can bond the anions around it in many ways. So further starting structures brought those anions together, or moved one towards the empty site. The most promising new structures, if any, were also relaxed in r²SCAN, and count where it finds them clearly lower. A still lower one isn't ruled out. That near the conduction-band bottom, and at so high a charge, (−1/−2) may not lie in the gap at all, given the error of the correction for the cell's size.", "Another form of this crystal is 5 meV per atom lower, so this one may be unstable to a distortion that this supercell can't hold.", "The remaining notes are on the crystal's structure and ground state.", "At its size, the gap in r²SCAN is typically 20 to 40% too narrow, by our tests, and can be under half the real one."]}, "run_times": {"this_property": ["Our DFT code, r²SCAN single point (2 atoms, 6×6×6 k-mesh): 2 s on 4 vCPUs (AMD EPYC 9R05).", "Our DFT code, HSE06 single point with band energies (2 atoms, 7×7×7 k-mesh, bands at 2 k-points): 6 s on 16 vCPUs (AMD EPYC).", "Our DFT code, r²SCAN single point with band energies (2 atoms, 432 k-points, bands at 4 k-points): 3 s on 4 vCPUs (Intel Xeon 6975P-C).", "Our DFT code, r²SCAN DFPT Γ-point phonons, permittivity and Born charges with their ground state (2 atoms, 7×7×7 k-mesh, 10×10×10 k-mesh for the density and further k-points of its own for the field's response): 12 s on 4 vCPUs (Intel Xeon 6975P-C).", "pydefect, finite-size charge corrections, 31 runs: 2 to 3 s each on 4 vCPUs, summing to 70 s.", "Its runs, timed or not, include those on the perfect crystal, and the semilocal search for the defect's structures."]}}